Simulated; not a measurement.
{"formula": "Li2MgPaTe4", "space_group": "P2/m", "property": "band gap", "method": {"name": "HSE06, without phonons or spin–orbit coupling", "program": "dft", "known_error": "We have no test on such magnets, and in our tests on four magnetic dioxides of actinides HSE06 missed the measured gap by 0.3 eV on average."}, "notes": ["Whether the gap is direct is judged in the zone of the magnetic cell, which is twice as large as the crystal's primitive cell and folds its bands.", "Spin–orbit coupling, which is left out, splits the 5f bands of protactinium, and may change this gap markedly.", "HSE06 with spin–orbit coupling isn't set up here for magnets.", "The remaining notes are on the crystal's structure and ground state.", "Few compounds of Pa have been made, so a missing competing phase is likelier than usual.", "A partly filled 5f shell has several states in r²SCAN, and a calculation can end in one that is up to 0.1 eV per atom above the lowest, with another gap and another ranking of the magnetic orders. In our tests, r²SCAN's volumes for metals with moments on uranium, plutonium or americium ran from 6% too small to 15% too large.", "The ground state's moments on protactinium are the spins alone, without the orbital moments that spin–orbit coupling brings. The real moments on protactinium, and their order, may be quite different, and in many such metals they vanish.", "The ground state's two gaps alone don't show whether spin–orbit coupling has inverted the bands.", "r²SCAN+rVV10 can choose the wrong magnetic order, or give one to a crystal that really has none."], "caution": "Some of these results are doubtful; see the notes after them.", "values": {"band_gap_eV": 1.52, "gap_type": "indirect", "least_direct_gap_eV": 1.58, "band_gap_with_spin_orbit_eV": null}, "structure": {"cell": {"a": 7.374, "b": 4.243, "c": 7.424, "beta": 108.93}, "sites": [["Li", "1a", 0, 0, 0], ["Li", "1e", 0.5, 0.5, 0], ["Mg", "1f", 0, 0.5, 0.5], ["Pa", "1g", 0.5, 0, 0.5], ["Te", "2m", 0.2401, 0, 0.7444], ["Te", "2n", 0.2426, 0.5, 0.2394]], "relaxed_in": "r²SCAN+rVV10", "starting_structure": "a calculated one from the Alexandria database"}, "ground_state": {"method": "r²SCAN+rVV10", "program": "dft", "energy_above_hull_meV_per_atom": 24, "band_gap_eV": 0.07, "band_gap_with_spin_orbit_eV": 0.08, "magnetic_order": "antiferromagnetic", "kind_of_order_is_decided_in_this_method": false}, "notes_on_the_results": {"notes": ["HSE06's state is the lower of two that were found with the d or f orbitals filled differently, by 9 meV per atom.", "The remaining notes are on the crystal's structure and ground state.", "The magnetic order is undecided, since the lowest states are too close to rank with confidence."]}, "run_times": {"this_property": ["HSE06 single point with band energies, 2 runs (16 atoms, 18 k-points, bands at 6 k-points, spin-polarised): 6.7 to 10 min each on 16 vCPUs (Intel Xeon).", "PBEsol+U single point, 3 runs (16 atoms, 6 k-points, spin-polarised): 10 to 93 s each on 4 vCPUs (Intel Xeon), summing to 3.0 min.", "PBEsol+U search for the lowest filling of the orbitals (16 atoms, 6 k-points, spin-polarised, light settings): 5.1 min on 4 vCPUs (Intel Xeon).", "Together these used 5.0 vCPU-hours."]}}